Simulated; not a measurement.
{"formula": "W3MoAl", "space_group": "C2/m", "property": "Bader charges", "method": {"name": "r²SCAN, with Bader's analysis of the density", "program": "our DFT code", "known_error": "In our tests on over 100 crystals, our DFT code's and VASP's mean charges of an element differed by 0.01 e in the median, and by about 0.3 e at most, in perchlorates, where our DFT code's match a calculation with all the electrons."}, "notes": ["A Bader charge is not an oxidation state: in a salt it's usually smaller, and in an alloy it also counts how the atoms share the space.", "Our own script averages the atoms' charges, and gives any maximum of the density on a bond between two like atoms of a non-metal or metalloid to those atoms.", "Electrons between the atoms, as in an electride, count as an atom's unless the density has a maximum there.", "The values leave out spin–orbit coupling."], "structure": {"cell": {"a": 9.913, "b": 3.174, "c": 9.914, "beta": 90.18}, "sites": [["W", "4i", 0.0432, 0, 0.1517], ["W", "4i", 0.1506, 0, 0.4579], ["W", "4i", 0.3492, 0, 0.0422], ["Mo", "4i", 0.4578, 0, 0.3483], ["Al", "4i", 0.2489, 0, 0.7493]], "relaxed_in": "r²SCAN", "starting_structure": "a calculated one from the Alexandria database"}, "values": {"mean_charges_e": {"W": -0.38, "Mo": -0.15, "Al": 1.29}, "mean_basin_volumes_Å3": {"W": 17.8, "Mo": 16.1, "Al": 8.4}}, "ground_state": {"method": "r²SCAN", "program": "our DFT code", "energy_above_hull_meV_per_atom": 93, "magnetic_order": "none"}, "run_times": {"this_property": ["Our DFT code, r²SCAN single point with Bader charges (10 atoms, 576 k-points): 31 s on 16 vCPUs (Intel Xeon)."]}}